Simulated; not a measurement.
{"material": "amorphous SiO₂/largely crystalline HfO₂ with an oxide layer of Rb, at 10.9×10¹⁴ cations/cm²", "family": "thinner and thicker dipole layers between amorphous silica and largely crystalline hafnia", "design": {"dopant": "Rb", "codopant": null, "share": 50, "cations": 12}, "added_cations_1e14_per_cm2": {"Rb": 10.88}, "method": "Learned potentials made this structure. NEP89 quenched the two films, and PET-MAD relaxed them, and then, with every mass set to 25 u, melted the middle of the stack at 5000 K, held it at 3200 K for 4.5 ps, cooled it to 1400 K in 9 ps and then to 100 K, and relaxed it. r²SCAN at 500 eV (PAW, Γ point, dipole correction) then relaxed it for up to 12 steps, towards 0.12 eV/Å. Atoms tagged 0 stayed where the potentials put them, and those tagged 2 moved as one body. The undoped stacks' and crystalline oxides' values were calculated beforehand in the DFT code, with the same PAW files. A threshold shift is the vacuum step of a blank, which is the same stack with a layer of HfO₂, less this stack's. The blank's layer has as many cations as this one. What HSE06 adds to the blank is taken from a blank with eight. No cell was tested for whether bonds still join the silica to the hafnia.", "check_against_measurements": "At this dose the method failed its check. With La, Al and Y, mean shifts from the blank were 0.37 V off, where predicting no shift gives 0.29, though the three came out in the measured order. From the stack with no layer, which wasn't the check's zero, they were 0.20 V off. The measured values were interpolated or scaled from other doses, and the other elements and quantities are unchecked at this one. No measured shift was compared for Rb.", "limits": "There is no silicon channel, gate metal or fixed charge, and the layer was put at the interface by hand. The potentials have no explicit long-range electrostatics. PET-MAD's energies favour large dipoles more than r²SCAN's do, so it probably exaggerates differences between layers. The slab's free faces can set its gap. The melt's height is fixed by an assumed volume for each oxide, which the added thickness mostly repeats.", "note": "This is one small glass. Its step scatters from glass to glass by 0.6 to 1.2 V, depending on the layer, so only the mean of many is a prediction. A state's shares are as the DFT code divides it among the atoms, and another division would give other shares.", "zero_of_the_shifts": "The blank only adds HfO₂ to HfO₂, which should shift nothing, yet its vacuum step lies 0.41 ± 0.05 V from that of the stack with no layer, for an unknown cause. So the zero of these shifts is unsure by about that much, and those from the blank were mostly more negative than the measured ones.", "threshold_shift_of_all_cells_V": {"mean": -2.973, "standard_error": 0.124, "cells": 98, "mean_from_the_stack_with_no_layer": -2.576}, "r2SCAN": {"vacuum_step_hafnia_less_silica_eV": 0.748, "slab_gap_eV": 3.096, "highest_filled_state_shares": {"O": 0.95, "Si": 0.0, "Hf": 0.05, "Rb": 0.0}, "lowest_empty_state_shares": {"O": 0.49, "Si": 0.06, "Hf": 0.03, "Rb": 0.42}, "threshold_shift_V": -2.005, "largest_force_left_eV_per_angstrom": 0.267, "dopants": {"Rb": {"effective_coordination_number": 5.29, "oxygen_bond_angstrom": 2.923, "share_of_its_oxygens_on_Si": 0.36, "share_of_its_oxygens_on_Hf": 0.64}}, "Si_O_Si_bridges": 47, "oxygens_on_one_Si": 3, "O_O_bonds": 0}, "HSE06_on_that_structure": {"vacuum_step_hafnia_less_silica_eV": 0.656, "slab_gap_eV": 3.962}, "structure_from_the_learned_potentials": {"cell_angstrom": [10.5, 10.5, 31.0], "elements": "O Si Si O O Si Si O O Si O O Si O O O O O Si O O O O O O O O O Si O O Si O O O Si Si O O O Si O O O Si O O Si O O Si Si Si O Si O O O O Si O O Si Si Si O Si Si O O O O Hf Hf O Hf Hf O O O Hf Hf O O O O O O O O O O Hf O O O Hf Hf Hf O O O O O O Hf O Hf O O O O O O O O O Hf Hf Hf O O O Hf O O O Hf O O Hf Hf Hf O O Hf O O Hf O O Hf O Hf O Rb Rb O Rb O Rb O Rb Rb Rb O O Rb Rb Rb Rb Rb", "tags": "100010111110100100110000101010101110111100001000010111000110101000100110121112112212122212122221121221112221121211222221211111121211212222111122111111111111111111", "positions_angstrom": [[10.27, 0.039, 10.096], [2.773, 7.508, 6.207], [5.548, 6.995, 7.012], [3.584, 1.217, 7.952], [3.902, 10.408, 10.281], [3.217, 6.475, 8.718], [10.316, 5.104, 10.722], [2.571, 2.763, 12.483], [8.448, 0.026, 12.315], [4.304, 10.027, 11.806], [8.296, 2.508, 9.355], [2.497, 7.604, 7.807], [2.162, 1.362, 13.297], [8.548, 8.969, 6.05], [0.393, 4.509, 6.786], [9.801, 1.95, 11.487], [6.854, 7.806, 7.523], [10.115, 5.268, 9.149], [3.776, 1.348, 9.522], [4.393, 8.416, 11.934], [9.142, 8.653, 8.62], [6.147, 5.694, 6.25], [2.276, 0.732, 5.82], [8.913, 0.657, 7.587], [1.226, 4.383, 11.011], [10.33, 0.14, 5.442], [0.763, 0.656, 12.858], [8.212, 4.478, 7.493], [10.063, 0.279, 11.736], [4.796, 1.503, 5.67], [9.022, 4.327, 11.321], [2.027, 4.667, 6.74], [3.158, 6.782, 10.291], [10.28, 9.068, 12.147], [5.119, 2.168, 9.936], [0.05, 9.358, 9.04], [5.333, 3.826, 9.763], [2.405, 2.085, 10.028], [5.82, 0.027, 12.154], [1.939, 7.657, 12.368], [6.69, 4.342, 6.95], [7.545, 0.778, 5.326], [4.416, 7.71, 6.055], [2.776, 3.269, 6.33], [7.168, 0.63, 11.525], [5.593, 3.934, 8.093], [2.401, 5.958, 5.772], [9.656, 5.201, 7.602], [9.346, 6.672, 6.991], [7.253, 2.251, 11.758], [8.824, 0.057, 6.055], [2.519, 3.405, 10.965], [0.612, 7.907, 11.458], [0.879, 8.242, 9.896], [1.202, 10.078, 6.147], [2.55, 5.073, 8.228], [4.798, 6.534, 8.372], [10.257, 6.512, 11.518], [3.822, 4.205, 10.425], [6.364, 1.635, 6.083], [6.413, 4.648, 10.535], [6.475, 1.238, 7.665], [8.57, 2.817, 10.936], [3.366, 1.736, 6.437], [7.773, 1.135, 8.649], [0.888, 9.844, 7.738], [3.417, 7.062, 11.888], [8.456, 7.984, 7.315], [6.737, 3.186, 5.838], [3.924, 5.95, 12.86], [7.321, 0.201, 9.935], [1.851, 8.677, 5.554], [4.608, 3.346, 21.48], [4.635, 2.147, 25.248], [6.357, 4.691, 22.009], [7.841, 3.313, 21.575], [1.377, 1.243, 21.478], [2.884, 0.999, 25.672], [9.558, 8.586, 20.455], [3.929, 7.464, 18.607], [2.882, 10.064, 24.145], [6.387, 10.063, 24.143], [8.777, 1.558, 20.934], [4.634, 3.4, 23.666], [6.529, 9.776, 22.026], [6.386, 8.69, 25.613], [9.885, 8.689, 25.624], [8.145, 8.652, 23.661], [8.929, 6.418, 14.976], [2.882, 6.251, 25.673], [7.856, 10.229, 19.375], [4.634, 0.675, 23.857], [9.882, 4.809, 24.149], [8.134, 5.928, 23.853], [6.385, 0.998, 25.671], [3.215, 1.918, 21.321], [8.281, 10.117, 21.356], [4.634, 7.398, 25.245], [4.71, 6.292, 17.09], [1.126, 8.652, 23.661], [8.137, 3.402, 23.664], [10.162, 10.292, 22.175], [8.609, 8.079, 17.526], [7.947, 3.628, 19.551], [1.133, 0.679, 23.856], [2.881, 4.811, 24.151], [4.633, 5.925, 23.858], [1.085, 4.771, 21.009], [2.686, 6.304, 16.648], [6.386, 3.44, 25.619], [7.872, 4.406, 16.791], [8.136, 0.678, 23.853], [4.857, 3.8, 19.571], [1.027, 10.348, 20.022], [1.133, 3.4, 23.669], [2.88, 8.691, 25.613], [6.384, 6.25, 25.672], [8.136, 2.145, 25.247], [6.384, 4.812, 24.148], [0.99, 8.79, 21.45], [4.635, 8.65, 23.661], [2.55, 9.925, 22.023], [9.766, 4.754, 21.919], [7.873, 6.39, 16.568], [6.36, 5.996, 18.293], [1.221, 5.164, 19.045], [2.91, 4.701, 21.935], [8.136, 7.398, 25.244], [6.733, 1.886, 17.834], [9.88, 3.437, 25.623], [9.802, 9.321, 18.545], [8.36, 1.648, 18.893], [1.131, 7.398, 25.246], [6.242, 2.155, 21.482], [9.881, 6.246, 25.674], [9.884, 10.06, 24.147], [9.884, 0.994, 25.674], [1.132, 5.926, 23.858], [6.329, 3.916, 18.15], [0.83, 2.87, 20.529], [9.679, 0.716, 17.713], [1.998, 6.914, 18.47], [2.884, 3.44, 25.624], [1.133, 2.145, 25.251], [0.917, 8.426, 17.809], [6.198, 9.621, 17.319], [1.278, 5.549, 14.288], [4.847, 4.334, 16.797], [2.508, 2.912, 18.03], [3.326, 0.221, 12.889], [7.882, 6.548, 20.597], [1.655, 7.112, 20.655], [4.595, 3.402, 14.245], [4.529, 7.118, 21.387], [2.282, 9.195, 15.345], [2.209, 1.659, 14.846], [6.065, 7.093, 15.859], [9.059, 9.055, 14.623], [9.457, 2.651, 15.333], [6.909, 5.612, 13.093], [6.762, 7.488, 10.323], [4.671, 10.459, 20.33]]}, "structure_after_r2SCAN": {"cell_angstrom": [10.5, 10.5, 31.0], "elements": "O Si Si O O Si Si O O Si O O Si O O O O O Si O O O O O O O O O Si O O Si O O O Si Si O O O Si O O O Si O O Si O O Si Si Si O Si O O O O Si O O Si Si Si O Si Si O O O O Hf Hf O Hf Hf O O O Hf Hf O O O O O O O O O O Hf O O O Hf Hf Hf O O O O O O Hf O Hf O O O O O O O O O Hf Hf Hf O O O Hf O O O Hf O O Hf Hf Hf O O Hf O O Hf O O Hf O Hf O Rb Rb O Rb O Rb O Rb Rb Rb O O Rb Rb Rb Rb Rb", "tags": "100010111110100100110000101010101110111100001000010111000110101000100110121112112212122212122221121221112221121211222221211111121211212222111122111111111111111111", "positions_angstrom": [[10.285, 0.058, 10.068], [2.773, 7.508, 6.207], [5.548, 6.995, 7.012], [3.584, 1.217, 7.952], [3.952, 10.372, 10.238], [3.217, 6.475, 8.718], [10.338, 5.07, 10.716], [2.585, 2.69, 12.457], [8.481, 0.015, 12.333], [4.346, 9.985, 11.762], [8.308, 2.503, 9.347], [2.497, 7.604, 7.807], [2.214, 1.271, 13.291], [8.548, 8.969, 6.05], [0.393, 4.509, 6.786], [9.816, 1.932, 11.493], [6.854, 7.806, 7.523], [10.115, 5.268, 9.149], [3.798, 1.326, 9.518], [4.424, 8.372, 11.89], [9.142, 8.653, 8.62], [6.147, 5.694, 6.25], [2.276, 0.732, 5.82], [8.913, 0.657, 7.587], [1.234, 4.329, 10.992], [10.33, 0.14, 5.442], [0.8, 0.602, 12.823], [8.212, 4.478, 7.493], [10.076, 0.246, 11.725], [4.796, 1.503, 5.67], [9.037, 4.299, 11.295], [2.027, 4.667, 6.74], [3.138, 6.734, 10.29], [10.26, 9.041, 12.054], [5.136, 2.156, 9.92], [0.05, 9.358, 9.04], [5.327, 3.815, 9.769], [2.416, 2.035, 10.013], [5.858, -0.032, 12.124], [1.947, 7.681, 12.344], [6.69, 4.342, 6.95], [7.545, 0.778, 5.326], [4.416, 7.71, 6.055], [2.776, 3.269, 6.33], [7.208, 0.598, 11.533], [5.593, 3.934, 8.093], [2.401, 5.958, 5.772], [9.656, 5.201, 7.602], [9.346, 6.672, 6.991], [7.262, 2.224, 11.737], [8.824, 0.057, 6.055], [2.519, 3.344, 10.961], [0.622, 7.883, 11.424], [0.894, 8.231, 9.86], [1.202, 10.078, 6.147], [2.55, 5.073, 8.228], [4.798, 6.534, 8.372], [10.296, 6.481, 11.482], [3.818, 4.164, 10.434], [6.364, 1.635, 6.083], [6.401, 4.654, 10.528], [6.475, 1.238, 7.665], [8.585, 2.788, 10.936], [3.366, 1.736, 6.437], [7.773, 1.135, 8.649], [0.888, 9.844, 7.738], [3.405, 7.056, 11.869], [8.456, 7.984, 7.315], [6.737, 3.186, 5.838], [3.896, 5.995, 12.906], [7.348, 0.187, 9.928], [1.851, 8.677, 5.554], [5.758, 2.162, 21.125], [5.62, 0.979, 24.935], [7.333, 3.592, 21.71], [8.99, 2.446, 21.264], [2.421, 0.23, 21.172], [3.869, -0.17, 25.359], [10.377, 7.797, 20.099], [4.592, 6.582, 18.529], [3.867, 8.896, 23.832], [7.372, 8.895, 23.83], [10.039, 0.81, 20.632], [5.62, 2.232, 23.353], [7.56, 8.693, 21.686], [7.372, 7.522, 25.3], [10.87, 7.521, 25.311], [9.131, 7.484, 23.348], [9.388, 6.261, 14.64], [3.868, 5.083, 25.36], [8.83, 9.67, 19.034], [5.62, -0.493, 23.544], [10.867, 3.641, 23.836], [9.119, 4.76, 23.54], [7.371, -0.17, 25.358], [4.293, 0.779, 20.963], [9.186, 9.449, 21.035], [5.619, 6.229, 24.932], [5.565, 5.537, 17.052], [2.112, 7.483, 23.348], [9.122, 2.234, 23.351], [11.087, 9.279, 21.868], [9.406, 7.671, 17.198], [9.051, 2.9, 19.277], [2.119, -0.49, 23.543], [3.866, 3.642, 23.838], [5.618, 4.757, 23.545], [2.118, 3.752, 20.701], [3.582, 5.408, 16.4], [7.371, 2.271, 25.306], [8.982, 4.122, 16.612], [9.122, -0.49, 23.54], [6.013, 2.771, 19.25], [1.994, 9.324, 19.692], [2.118, 2.232, 23.356], [3.865, 7.522, 25.3], [7.369, 5.082, 25.359], [9.122, 0.977, 24.934], [7.369, 3.643, 23.835], [1.856, 7.783, 21.155], [5.621, 7.482, 23.348], [3.48, 8.813, 21.691], [10.759, 3.64, 21.63], [8.597, 6.053, 16.36], [7.231, 5.358, 18.2], [2.23, 4.097, 18.716], [3.918, 3.583, 21.596], [9.121, 6.229, 24.931], [8.147, 1.394, 17.256], [10.865, 2.269, 25.31], [10.822, 8.598, 18.304], [9.563, 0.971, 18.576], [2.116, 6.23, 24.932], [7.449, 1.037, 21.096], [10.866, 5.078, 25.36], [10.87, 8.891, 23.834], [10.869, -0.174, 25.361], [2.117, 4.758, 23.544], [7.489, 3.287, 17.884], [1.974, 1.853, 20.173], [10.89, -0.01, 17.478], [2.75, 5.934, 18.192], [3.869, 2.272, 25.311], [2.119, 0.976, 24.938], [1.677, 7.43, 17.414], [7.179, 9.362, 16.886], [1.352, 5.073, 14.353], [5.982, 3.662, 16.525], [3.364, 1.914, 17.642], [3.372, 0.148, 12.853], [8.745, 5.873, 20.876], [2.336, 6.024, 20.386], [4.605, 3.516, 14.158], [5.392, 5.897, 21.076], [3.712, 7.922, 15.111], [2.261, 1.64, 14.818], [6.635, 6.642, 15.8], [10.459, 8.835, 14.775], [9.868, 2.084, 15.088], [7.207, 5.567, 13.14], [6.843, 7.438, 10.372], [5.574, 9.131, 20.041]]}, "run_times": ["melt and quench of 2 cells with the learned potential PET-MAD, 64 runs (162 atoms): 3,650 to 7,437 s each on 4 vCPUs (AMD EPYC).", "r²SCAN relaxation, 106 runs (162 atoms): 187 to 972 s each on 16 vCPUs (AMD EPYC, Intel Xeon).", "HSE06 single point, 4 runs (162 atoms): 448 to 1,031 s each on 16 vCPUs (AMD EPYC, Intel Xeon).", "r²SCAN relaxation (162 atoms): 435 s on 16 vCPUs (AMD EPYC)."]}